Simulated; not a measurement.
{"formula": "FeGa2Se4", "space_group": "P-42m", "property": "a calculation that gave no result", "of": {"calculation": "spin-polarised G₀W₀", "settings": {"start": "r²SCAN"}}, "method": {"name": "spin-polarised G₀W₀, for the crystal as relaxed in r²SCAN", "program": "VASP 6.6.1"}, "notes": ["The remaining notes are on the crystal's structure and ground state.", "r²SCAN can choose the wrong magnetic order, or give one to a crystal that really has none."], "caution": "The crystal's structure or ground state is in some doubt; see the notes after the results.", "structure": {"cell": {"a": 5.442, "c": 5.73}, "sites": [["Fe", "1a", 0, 0, 0], ["Ga", "2f", 0.5, 0, 0.5], ["Se", "4n", 0.2619, 0.2619, 0.2418]], "relaxed_in": "r²SCAN", "starting_structure": "a calculated one from the Materials Project"}, "ground_state": {"method": "r²SCAN", "program": "our DFT code", "energy_above_hull_meV_per_atom": 3, "magnetic_order": "antiferromagnetic"}, "notes_on_the_results": {"notes": ["In so large a cell the basis's effect is found with parallel spins, and with those r²SCAN+U left no gap.", "The remaining notes are on the crystal's structure and ground state.", "Without a U, the gap in r²SCAN of a compound with moments on an open d shell can be several times too narrow."]}, "run_times": {"this_calculation": ["VASP, ground state for G₀W₀, unfinished, 2 runs (7 atoms, 2 k-points): 83 s to 1.9 min each on 16 vCPUs (AMD EPYC)."]}}